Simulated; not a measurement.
{"formula": "Cs2ClF", "space_group": "R-3m", "property": "relaxed structure and formation energy", "method": {"name": "r²SCAN+rVV10", "program": "dft"}, "notes": ["A learned potential took the relaxation's first steps, and DFT finished it. No distortion of lower symmetry was looked for, except any that an order of spins or orbitals brings, so the crystal may be unstable against one.", "The hull is built from a list of measured and predicted phases of these elements, in the same method. Most of those were relaxed by a learned potential and then loosely by DFT, which in a few left the potential's cell as it was.", "The formation energy is relative to bcc Cs, Cl₂ molecules and F₂ molecules.", "Our list of phases has no other structure of this formula, so none was compared.", "The gap of a halide in r²SCAN+rVV10 is typically 25 to 35% too narrow, by our tests."], "values": {"formation_energy_eV_per_atom": -2.587, "energy_above_hull_meV_per_atom": 43, "cohesive_energy_eV_per_atom": 3.53, "band_gap_eV": 5.65, "gap_is_direct": true, "least_direct_gap_eV": 5.65, "density_g_per_cm3": 4.05, "volume_Å3_per_atom": 32.84, "magnetic_order": "none", "dimensions_of_bonding": 3, "is_polar": false, "nearest_neighbours_Å": {"Cs–F": 3.03, "Cs–Cl": 3.4}, "neighbours": {"Cs": "3 F at 3.03 Å and 3 Cl at 3.40 Å [CsF₃Cl₃ octahedron, angles 82 to 95°]", "Cl": "6 Cs at 3.40 Å", "F": "6 Cs at 3.03 Å"}, "lowest_mixture_of_other_formulas": [{"formula": "CsCl", "space_group": "Pm-3m", "share_of_atoms": 0.5, "formation_energy_eV_per_atom": -2.341, "structure_is_from": "the Materials Project"}, {"formula": "CsF", "space_group": "Fm-3m", "share_of_atoms": 0.5, "formation_energy_eV_per_atom": -2.919, "structure_is_from": "the Materials Project"}], "energy_above_that_mixture_meV_per_atom": 43}, "structure": {"cell": {"a": 4.474, "c": 22.739}, "sites": [["Cs", "6c", 0, 0, 0.2362], ["Cl", "3a", 0, 0, 0], ["F", "3b", 0, 0, 0.5]], "relaxed_in": "r²SCAN+rVV10", "before_relaxation": {"source": "a calculated one from the Alexandria database", "space_group": "R-3m", "cell": {"a": 4.593, "c": 23.332}, "sites": [["Cs", "6c", 0, 0, 0.2376], ["Cl", "3a", 0, 0, 0], ["F", "3b", 0, 0, 0.5]]}}, "notes_on_the_results": {"notes": ["The relaxed crystal is itself among the listed phases, one from Alexandria.", "No moments survive from a start with parallel spins.", "The band gap is direct, at Γ."], "on_the_method": {"known_error": "On compounds with a large volume per atom in our tests, it missed measured formation enthalpies by 0.06 eV per atom and volumes by 1.7% on average. Its competing phases and elements may have used any of our builds. Put on one zero, their energies agreed within 0.13 meV per atom in nine of ten, but about one magnetic run in fifty ended in another state."}}, "run_times": {"relaxation_and_ground_state": ["The learned potential PET-MAD, first guess at the structure, which DFT may not use (4 atoms): 13 s on 4 vCPUs (AMD EPYC).", "r²SCAN+rVV10 single point, 2 runs (4 atoms): 9 s (64 k-points, spin-polarised) and 10 s (338 k-points) on 4 vCPUs (Intel Xeon).", "r²SCAN+rVV10 relaxation (4 atoms, 64 k-points, 5 steps): 7 s on 4 vCPUs (AMD EPYC).", "r²SCAN+rVV10 single point with band energies, 2 runs (4 atoms, 64 k-points): 6 s (bands at 3 k-points) and 10 s (bands at 68 k-points) on 4 vCPUs (Intel Xeon).", "Together these used 3.7 vCPU-minutes."]}}